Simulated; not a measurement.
{"formula": "YCdInCl6", "space_group": "P-31c", "property": "band gap under pressure", "method": {"name": "r²SCAN+rVV10, from cells of slightly less and more volume with the shape and atoms relaxed, at 0 K", "program": "dft", "known_error": "In our tests of r²SCAN on nine mostly stiff crystals without moments, the gap's dE/d ln V was on average 1.0 eV from the measured one and its dE/dP 7 meV per GPa, though a soft crystal's error per GPa can be many times that."}, "notes": ["The remaining notes are on the crystal's structure and ground state.", "The gap of a halide in r²SCAN+rVV10 is typically 25 to 35% too narrow, by our tests."], "values": {"gap_slope_with_pressure_meV_per_GPa": -310, "gap_slope_with_log_volume_eV": 5.24, "least_direct_gap_slope_with_log_volume_eV": 5.24, "hydrostatic_bulk_modulus_GPa": 16.9}, "structure": {"cell": {"a": 6.863, "c": 13.23}, "sites": [["Y", "2c", "1/3", "2/3", 0.25], ["Cd", "2d", "2/3", "1/3", 0.25], ["In", "2b", 0, 0, 0], ["Cl", "12i", -0.0012, 0.3739, 0.1354]], "relaxed_in": "r²SCAN+rVV10", "starting_structure": "a calculated one from the Alexandria database"}, "ground_state": {"method": "r²SCAN+rVV10", "program": "dft", "energy_above_hull_meV_per_atom": 37, "band_gap_eV": 3.12, "magnetic_order": "none"}, "notes_on_the_results": {"notes": ["With 2% less and more volume (steps of 0.02 in ln V), and the shape and atoms relaxed, the pressure changes by +0.36 and −0.31 GPa, which is a bulk modulus of 16.9 GPa. Each 1% of volume changes a by 0.04% and c by 0.92%.", "The r²SCAN+rVV10 gap changes by −103 meV when squeezed and by +107 meV when stretched, so dE/d ln V is 5.24 eV and dE/dP is −309.7 meV per GPa.", "The gap stays direct, so the least direct gap has nearly the same slope."]}, "run_times": {"this_property": ["r²SCAN+rVV10 relaxation in a fixed cell, 5 runs (18 atoms, 75 k-points): from 11 s (1 step) to 17 s (4 steps) on 16 vCPUs (Intel Xeon), summing to 71 s.", "r²SCAN+rVV10 single point with band energies, 3 runs (18 atoms, 32 k-points, bands at 18 k-points): 5 to 11 s each on 16 vCPUs, summing to 24 s.", "Together these used 25 vCPU-minutes."]}}